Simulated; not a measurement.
{"formula": "SrCu2Ga", "space_group": "R-3m", "property": "shifts of the vibrations at Γ with pressure", "method": {"name": "harmonic modes at Γ, from force constants by perturbation theory in r²SCAN, in cells with 2% less and more volume, with the shape and atoms relaxed", "program": "The DFT code, with our own scripts for the modes and their slopes", "known_error": "In our only test on a metal, Sb, the slope was nearly twice the measured one, while in 14 insulators without moments, half of 62 measured slopes, all under 10 cm⁻¹ per GPa, were met within 0.4."}, "notes": ["A Grüneisen parameter is −d ln ν/d ln V, and a slope is that times the frequency over the bulk modulus, both at zero pressure and 0 K.", "In our tests, two codes' Grüneisen parameters differed by up to 0.15 for lines above 170 cm⁻¹, and mostly by up to 0.4 for those from 90 to 150, and none under 90 was compared. For a line near 90 cm⁻¹ that pressure softens fast, they were −5.9 and −4.4.", "In our tests on 20 non-magnetic metals in r²SCAN, 1.5 times the k-points along each axis changed the highest line's Grüneisen parameter by 3% or less in 18, and by 10 and 14% in the other two.", "The k-points can move a metal's low modes far: in our tests a denser mesh raised one by half in one metal, and made a large imaginary one real in another."], "caution": "Some of these results are doubtful; see the notes after them.", "values": {"highest_mode_slope_cm-1_per_GPa": 5.5, "highest_mode_gruneisen_parameter": 1.43, "least_gruneisen_parameter_of_modes_from_50_cm-1": 1.1, "modes": [{"frequency_cm-1": 69, "symmetry": "Eu", "allowed_in": "infrared", "gruneisen_parameter": 2.6, "slope_cm-1_per_GPa": 3.1, "kinetic_energy_and_motion": "Sr 69%, Cu 22%"}, {"frequency_cm-1": 84, "symmetry": "A2u", "allowed_in": "infrared", "gruneisen_parameter": 1.1, "slope_cm-1_per_GPa": 1.5, "kinetic_energy_and_motion": "Ga 75%"}, {"frequency_cm-1": 138, "symmetry": "A1g", "allowed_in": "Raman", "gruneisen_parameter": 1.1, "slope_cm-1_per_GPa": 2.7, "kinetic_energy_and_motion": "Cu 100%"}, {"frequency_cm-1": 153, "symmetry": "A2u", "allowed_in": "infrared", "gruneisen_parameter": 2.0, "slope_cm-1_per_GPa": 5.4, "kinetic_energy_and_motion": "Sr 60%, Cu 40%"}, {"frequency_cm-1": 190, "symmetry": "Eg", "allowed_in": "Raman", "gruneisen_parameter": 1.3, "slope_cm-1_per_GPa": 4.3, "kinetic_energy_and_motion": "Cu 100%"}, {"frequency_cm-1": 222, "symmetry": "Eu", "allowed_in": "infrared", "gruneisen_parameter": 1.43, "slope_cm-1_per_GPa": 5.5, "kinetic_energy_and_motion": "Ga 66%, Cu 34%"}], "bulk_modulus_GPa": 58, "percent_change_of_axes_for_1_percent_of_volume": {"a": 0.25, "c": 0.51}}, "structure": {"cell": {"a": 4.239, "c": 15.982}, "sites": [["Sr", "3a", 0, 0, 0], ["Cu", "6c", 0, 0, 0.1882], ["Ga", "3b", 0, 0, 0.5]], "relaxed_in": "r²SCAN", "starting_structure": "a measured one from the Crystallography Open Database"}, "ground_state": {"method": "r²SCAN", "program": "dft", "energy_above_hull_meV_per_atom": 0, "magnetic_order": "none"}, "notes_on_the_results": {"notes": ["If it's really a metal, free electrons largely hide the infrared lines.", "A separate calculation of its harmonic spectrum, by frozen waves, found no imaginary mode at its own wavevectors."]}, "run_times": {"this_property": ["r²SCAN relaxation in a fixed cell, 5 runs (4 atoms, 2,560 k-points): from 7 s (1 step) to 12 s (3 steps) on 16 vCPUs (AMD EPYC), summing to 51 s.", "r²SCAN DFPT Γ-point phonons with their ground state, 3 runs (4 atoms, 2,560 k-points): 3.8 to 4.1 min each on 16 vCPUs (AMD EPYC), summing to 12 min.", "Together these used 3.4 vCPU-hours."]}}